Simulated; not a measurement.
{"formula": "UOCl2", "space_group": "Pbam", "property": "effective masses", "method": {"name": "r²SCAN+U without spin–orbit coupling or phonons, as the bare bands' conductivity masses, averaged over each edge's carriers at 300 K", "program": "The DFT code and BoltzTraP2 26.3.1"}, "notes": ["A carrier's mass is the harmonic mean over directions.", "The distance to the next band is the least at one k-point, among the states within 0.1 eV of the edge.", "A density-of-states mass is that of one band with both spins which would hold as many carriers.", "The moments are held in their order, which a real crystal may have lost at 300 K. Another order, even of nearly the same energy, can halve or double a heavy mass.", "Values are capped at 50 mₑ. A heavier mass is only rough, and the interpolation's noise can make it far too light.", "These masses can depend strongly on the U, and with the same U two codes differed by a quarter in one of our tests. Real carriers in such a crystal may hop as small polarons, which are left out.", "In reality an actinide's 5f bands are much changed by spin–orbit coupling and by correlation, which are left out, so the figures for any edge that is made of them are only a rough guide.", "Coordinates of k are in the reciprocal axes of the conventional cell.", "The remaining notes are on the crystal's structure and ground state.", "The ground state's moments on uranium are the spins alone, without the orbital moments that spin–orbit coupling brings. The real moments on uranium, and their order, may be quite different, or they may vanish.", "In our tests on UO₂, CeO₂ and CeF₃, the gap in r²SCAN+U was about 1 to 3 eV too narrow (against the measured gaps in Chen and Kaltsoyannis, J. Phys. Chem. C 126, 11426, 2022; Lukens et al., Chemical Science, 2023; and Itoh et al., Journal of Luminescence, 2009).", "r²SCAN+U can choose the wrong magnetic order, or give one to a crystal that really has none."], "caution": "Some of these results are doubtful; see the notes after them.", "structure": {"cell": {"a": 15.329, "b": 18.044, "c": 4.005}, "sites": [["U", "4g", 0.1683, 0.2487, 0], ["U", "4g", 0.2237, 0.4691, 0], ["U", "4h", 0.1534, 0.8304, 0.5], ["O", "4g", 0.2368, 0.8459, 0], ["O", "4h", 0.2213, 0.259, 0.5], ["O", "4h", 0.2244, 0.9381, 0.5], ["Cl", "4g", 0.0686, 0.9165, 0], ["Cl", "4g", 0.0757, 0.3804, 0], ["Cl", "4g", 0.1346, 0.7151, 0], ["Cl", "4g", 0.1745, 0.0957, 0], ["Cl", "4h", 0.0334, 0.2152, 0.5], ["Cl", "4h", 0.1285, 0.5423, 0.5]], "relaxed_in": "r²SCAN+U (U = 1 eV on uranium)", "starting_structure": "a measured one from the Crystallography Open Database"}, "values": {"electron_mass_mₑ": 35, "electron_masses_by_direction_mₑ": {"along c": 15, "along a": "over 50", "along b": "over 50"}, "electron_density_of_states_mass_mₑ": 12, "effective_density_of_conduction_states_at_300_K_per_cm3": 1.1e+21, "conduction_bottom_at": "zone-boundary point k = (0, 0, 0.5)", "distance_to_the_next_conduction_band_of_its_spin_eV": 0.0, "distance_to_the_conduction_bottom_of_the_other_spin_eV": 1.03, "hole_mass_mₑ": 46, "hole_masses_by_direction_mₑ": {"along c": 22, "along b": "over 50", "along a": "over 50"}, "hole_density_of_states_mass_mₑ": 14, "effective_density_of_valence_states_at_300_K_per_cm3": 1.3e+21, "valence_top_at": "zone-boundary point k = (0, 0, 0.5)", "distance_to_the_next_valence_band_of_its_spin_eV": 0.0, "distance_to_the_valence_top_of_the_other_spin_eV": 1.32}, "ground_state": {"method": "r²SCAN+U", "program": "dft", "energy_above_hull_meV_per_atom": 0, "magnetic_order": "ferromagnetic", "kind_of_order_is_decided_in_this_method": false}, "notes_on_the_results": {"notes": ["Electrons, whose edge lies at the zone-boundary point k = (0, 0, 0.5): 15.0 mₑ along c, 78 along a and 180 along b, with a harmonic mean of 35.4. Their density-of-states mass, that of one band with both spins which would hold as many carriers as all their valleys do, is 12.4 mₑ. At the edge's own wavevector, the next band of its spin lies 0.01 eV higher. Among the states within 0.1 eV of the edge, that vertical distance falls to zero. The other spin's edge lies about 1.03 eV higher.", "Holes, whose edge lies at the zone-boundary point k = (0, 0, 0.5): 21.7 mₑ along c, 62 along b and 370 along a, with a harmonic mean of 46.1. Their density-of-states mass, that of one band with both spins which would hold as many carriers as all their valleys do, is 13.6 mₑ. At the edge's own wavevector, the next band of its spin lies 0.02 eV lower. Among the states within 0.1 eV of the edge, that vertical distance falls to zero. The other spin's edge lies about 1.32 eV lower.", "HSE06 puts the conduction bottom at Γ, so the electrons' masses may differ from these.", "The gap of these bands, 1.31 eV, is well under HSE06's, 2.69, so their edges may be other states than the real ones, or have other shapes.", "The interpolation failed our checks on a uniform k-mesh of 60 points, so these masses are from one of 132, with any finer points near the band edges.", "The remaining notes are on the crystal's structure and ground state.", "The magnetic order is undecided, since the lowest states are too close to rank with confidence."], "on_the_method": {"known_error": "We have no test on magnets or on bands as narrow as its electrons' and holes', whose masses depend strongly on the functional and the U, and whose real carriers often hop as small polarons."}}, "run_times": {"this_property": ["r²SCAN+U single point with band energies, 15 runs (48 atoms, 40 k-points, spin-polarised): from 5.8 min (bands at 1 k-point) to 16 min (bands at 160 k-points) on 16 vCPUs (AMD EPYC), summing to 3.0 h.", "BoltzTraP2, band interpolation and Boltzmann transport, 2 runs (48 atoms, 38 bands): 6 s (195 irreducible k-points) and 8 s (26 irreducible k-points) on 4 vCPUs (AMD EPYC).", "Together these used 49 vCPU-hours."]}}